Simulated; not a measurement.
{"formula": "Pd8B2Sb", "space_group": "C2/m", "property": "optical response and colour of a metal", "method": {"name": "r²SCAN", "program": "dft", "known_error": "In our tests on 21 metals, its reflectance near 633 nm missed the measured one by 4 percentage points in the median, but by 19 to 28 in copper, TiN and AuAl₂, and in an earlier test by 38 in VN."}, "notes": ["The spectrum is that of independent particles, without local fields or spin–orbit coupling. The free electrons' damping isn't calculated, but taken as 0.1 eV. The transitions between bands are smeared by 0.1 eV, and their lifetimes, which would smooth peaks and dips, are left out.", "A reflectance is a flat surface's at normal incidence, and the colour is that of its mirror reflection in daylight. They and ε are means over polarisations. The film is free-standing and has that mean ε, and the sunlight is AM1.5G. The sphere is far smaller than the wavelength, and a value for a range is a mean over photon energy.", "The lowest plasmon is taken as the first energy at which ε₁ rises through zero with an ε₂ under 2, or under 5 if that zero is sharp."], "structure": {"cell": {"a": 7.133, "b": 10.376, "c": 4.271, "beta": 103.09}, "sites": [["Pd", "4g", 0, 0.2564, 0], ["Pd", "4i", 0.3874, 0, 0.2066], ["Pd", "8j", 0.1973, 0.1348, 0.5892], ["B", "4h", 0, 0.3244, 0.5], ["Sb", "2a", 0, 0, 0]], "relaxed_in": "r²SCAN", "starting_structure": "a calculated one from the Alexandria database"}, "values": {"unscreened_plasma_energy_of_free_electrons_eV": 4.46, "least_unscreened_plasma_energy_over_polarisations_eV": 3.88, "polarisation_of_plasmon_and_onset": "in the direction in which the crystal conducts best", "lowest_plasmon_eV": null, "interband_onset_eV": null, "reflectance_percent": {"450 nm": 51, "550 nm": 56, "633 nm": 61, "650 nm": 62}, "permittivity_at_633_nm": {"ε1": -7.4, "ε2": 17}, "interband_ε2": {"0.5 eV": 85, "0.75 eV": 56, "1 eV": 42, "1.25 eV": 29, "1.5 eV": 24, "2 eV": 16, "3 eV": 10, "5 eV": 6.7}, "plasmonic_quality_−ε1/ε2_at_633_nm": 0.44, "colour_CIELAB": {"L*": 80, "a*": 1, "b*": 6, "C*": 6}, "sunlight_absorbed_by_an_opaque_piece_percent": 36, "daylight_through_a_10_nm_film_percent": 29, "width_of_hyperbolic_range_eV": 0.0, "absorption_of_a_small_sphere_in_water_um2_per_um3": {"400 to 700 nm": 20, "700 to 1350 nm": 4.7}, "mean_interband_ε2_from_800_to_2500_nm": 44}, "ground_state": {"method": "r²SCAN", "program": "dft", "energy_above_hull_meV_per_atom": 91, "magnetic_order": "none"}, "notes_on_the_results": {"notes": ["The free electrons' plasma energy is 4.46 eV (4.9 nearly perpendicular to the ab plane, 4.6 at 3° from a and 3.9 along b). The plasmon is given for light polarised in the direction in which the crystal conducts best. That polarisation's ε₁ first rises through zero at 6.69 eV, but with an ε₂ of 4.2 that is too damped to count as a plasmon. With such a loss a zero counts only if its width is under a fifth of its energy, and this one's width is more than that energy. That polarisation has no plasmon up to 24 eV.", "For light polarised in the direction in which the crystal conducts best, the ε₂ of the transitions between bands is already over 1 at 0.3 eV, the lowest energy that is looked at, so no onset is given.", "At 633 nm, depending on the polarisation, the reflectance runs from 59 to 63%, a contrast of 4 points.", "The absorption of a small sphere of it in water has no strong, clear peak between 0.5 and 5 eV, but rises to 66 μm² per μm³ by 5 eV. The sphere's plasmon needs ε₁ near −3.5 and a small ε₂.", "From 4.95 eV to 5.62 eV, ε₁ is negative for one polarisation and positive for another, and that is the widest of several such stretches. But to count as hyperbolic it has to be larger in size than ε₂ in both, and no such range is 0.05 eV wide. Within that stretch it comes nearest at 5.48 eV, where ε is −1.1 + 6.3i along b and 0.39 + 6.3i at 33° from a."]}, "run_times": {"this_property": ["r²SCAN single point with independent-particle optics (11 atoms, 441 k-points, 172 bands, k·p interpolation between the k-points): 2.0 min on 16 vCPUs (Intel Xeon)."]}}